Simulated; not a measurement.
{"formula": "SrSi7N10", "space_group": "Pc", "property": "band gap", "method": {"name": "HSE06, without phonons or spin–orbit coupling, but for the values that name the coupling", "program": "dft"}, "notes": ["Coordinates of k are in the reciprocal axes of the conventional cell."], "values": {"band_gap_eV": 5.32, "gap_type": "indirect", "valence_top_at": "zone-boundary point k = (0.5, 0.5, 0)", "conduction_bottom_at": "Γ", "least_direct_gap_eV": 5.54, "least_direct_gap_at": "Γ", "band_gap_with_spin_orbit_eV": 5.32}, "structure": {"cell": {"a": 6.835, "b": 6.729, "c": 9.61, "beta": 106.11}, "sites": [["Sr", "2a", 0.005, 0.0507, 0.0054], ["Si", "2a", 0.1015, 0.3761, 0.3556], ["Si", "2a", 0.2852, 0.3654, 0.6721], ["Si", "2a", 0.4121, 0.0258, 0.3372], ["Si", "2a", 0.467, 0.3708, 0.9773], ["Si", "2a", 0.5972, 0.0267, 0.649], ["Si", "2a", 0.6548, 0.3805, 0.2811], ["Si", "2a", 0.8419, 0.395, 0.5913], ["N", "2a", 0.0635, 0.3821, 0.532], ["N", "2a", 0.2037, 0.156, 0.3335], ["N", "2a", 0.2471, 0.416, 0.8405], ["N", "2a", 0.3827, 0.1317, 0.6879], ["N", "2a", 0.4524, 0.4619, 0.1411], ["N", "2a", 0.5043, 0.1175, 0.9931], ["N", "2a", 0.6319, 0.1298, 0.3006], ["N", "2a", 0.6644, 0.4986, 0.4406], ["N", "2a", 0.7952, 0.1659, 0.6437], ["N", "2a", 0.872, 0.422, 0.2263]], "relaxed_in": "r²SCAN", "starting_structure": "a calculated one from the Materials Project"}, "ground_state": {"method": "r²SCAN", "program": "dft", "energy_above_hull_meV_per_atom": 16, "band_gap_eV": 4.55, "magnetic_order": "none"}, "notes_on_the_results": {"notes": ["Spin–orbit coupling doesn't change the gap in r²SCAN on this structure, and so is taken not to change HSE06's."], "on_the_method": {"known_error": "In our tests on crystals other than halides to which it gave 4 to 6 eV, HSE06 missed 14 measured band gaps by 0.4 eV on average, nearly always too narrow, and 28 edges of absorption by as much, either way."}}, "run_times": {"this_property": ["HSE06 single point with band energies (36 atoms, 12 k-points, bands at 1 k-point): 32 s on 16 vCPUs (AMD EPYC).", "r²SCAN+SOC single point with band energies (36 atoms, 24 k-points, with a search for the band edges over many further k-points): 2.4 min on 16 vCPUs (Intel Xeon).", "Together these used 47 vCPU-minutes.", "Of these, the runs added for a study of the band edges with spin–orbit coupling (methods run: r²SCAN+SOC) used 39 vCPU-minutes.", "A calculation may also rest on runs that weren't added for it."]}}